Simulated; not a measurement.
{"formula": "Sc2Au4Al3", "space_group": "Cmce", "property": "Mössbauer parameters", "of": {"nucleus": "197Au"}, "method": {"name": "r²SCAN", "program": "dft", "known_error": "Those of linear gold(I) were 11 to 38% too small, and those of square-planar gold(III) up to 1.9 mm/s off, most of all where the measured one is near zero."}, "notes": ["Spin–orbit coupling is left out, which can move the gradients at and beside Au. In our tests it moved some heavy elements' by next to nothing, and Bi's in Bi₂Se₃ by over half.", "The line was fitted to shifts from −1.47 to +2.45 mm/s, so one outside that range may be further off."], "caution": "Some of these results are doubtful; see the notes after them.", "values": {"sites": {"Au1": {"isomer_shift_mm_per_s": null, "quadrupole_splitting_mm_per_s": -0.69, "Vzz_1e21_V_per_m2": -6.15, "asymmetry": 0.62, "Vzz_axis": "at 73° to its shortest bond (to Al)"}, "Au2": {"isomer_shift_mm_per_s": null, "quadrupole_splitting_mm_per_s": -1.11, "Vzz_1e21_V_per_m2": -10.5, "asymmetry": 0.01, "Vzz_axis": "at 64° to its shortest bond (to Al)"}}}, "structure": {"cell": {"a": 5.641, "b": 15.358, "c": 7.427}, "sites": [["Sc", "8f", 0, 0.1008, 0.3982], ["Au", "8e", 0.25, 0.4378, 0.25], ["Au", "8f", 0, 0.1738, 0.0279], ["Al", "4a", 0, 0, 0], ["Al", "8e", 0.25, 0.2648, 0.25]], "relaxed_in": "r²SCAN", "starting_structure": "a calculated one from the Alexandria database"}, "ground_state": {"method": "r²SCAN", "program": "dft", "energy_above_hull_meV_per_atom": 46, "magnetic_order": "none"}, "notes_on_the_results": {"notes": ["The parameters are for atoms at rest. Velocities are for the γ ray of 77.3 keV. The splitting has the sign of eQVzz, for the ground level's tabulated quadrupole moment Q of +547 mb (Stone, IAEA, INDC(NDS)-0833, 2021). A site's number counts its element's sites in the structure's order.", "At Au1 the isomer shift comes out as +4.15 mm/s.", "At Au1, a coarser mesh of k-points changes the quadrupole splitting by 0.05 mm/s.", "At Au2 the isomer shift comes out as +4.53 mm/s.", "By Löwdin's projections in the DFT code, Au1's d orbitals hold 9.60 electrons, and dxy + dx²−y² − (dxz + dyz)/2 − dz² is −0.02, with z along the axis of Vzz; Au2's d orbitals hold 9.56 electrons, and dxy + dx²−y² − (dxz + dyz)/2 − dz² is +0.03, with z along the axis of Vzz. These counts move charge from anions to cations, so they compare only between sites with like neighbours, and to about 0.03 electron. A positive imbalance makes Vzz more positive, but uneven p orbitals, which aren't counted, often outweigh it.", "The isomer shift is against a source in Pt, from the density at the nucleus by a straight line that is fitted to the measured shifts of 12 sites. It misses those by nearly a fifth of their range, so the shift isn't given as a value."]}, "run_times": {"this_property": ["r²SCAN single point with electric field gradients (18 atoms, 672 k-points): 2.9 min on 4 vCPUs (Intel Xeon).", "r²SCAN single point with electric field gradients on a coarser k-mesh as a check (18 atoms, 320 k-points): 2.0 min on 4 vCPUs (Intel Xeon).", "r²SCAN single point (18 atoms, 320 k-points): 31 s on 16 vCPUs (Intel Xeon).", "Together these used 28 vCPU-minutes."]}}